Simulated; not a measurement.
{"formula": "K3Cu3As2", "space_group": "R-3m", "property": "Seebeck coefficient against doping and temperature", "of": {"carriers": "electrons"}, "method": {"name": "Boltzmann equation at a constant relaxation time, on HSE06's bands with spin–orbit coupling, as our own script fitted them to its levels and r²SCAN's", "program": "The DFT code and BoltzTraP2 26.3.1", "known_error": "In our only tests with gaps over 1 eV in r²SCAN, on three oxides and TiCoSb, whose gaps reach 2.2 eV, it fell short of all 14 measured coefficients, typically by a third."}, "notes": ["BoltzTraP2 interpolated the bands from 287 k-points that symmetry leaves distinct, and misses further points near the edges by about 1 meV.", "Each mass is that of one parabolic band with as many electrons and the same conductivity or Seebeck coefficient.", "The values without an axis are for grains of all orientations side by side.", "While one sign of carrier conducts, the coefficient depends on how the relaxation time changes with energy, and not on its length. The second set of values has scattering in proportion to the density of states, which in doped crystals missed measurements by more, nearly always falling short, and sometimes had the wrong sign.", "The highest power factor is sought among the dopings of 10¹⁷ to 10²¹ per cm³ that give the coefficient the carriers' own sign, and leave the Fermi level within 0.5 eV of the gap.", "Doping only moves the Fermi level in the static crystal's bands, which is crude at 10²¹ per cm³. Phonon drag and polarons are left out, and whether the crystal can be so doped or so heated isn't calculated.", "The remaining notes are on the crystal's structure and ground state.", "The gap in r²SCAN is typically 20 to 30% too narrow, by our tests."], "values": {"net_doping_per_cm3": [1e+18, 1e+19, 1e+20, 1e+21], "seebeck_coefficient_microvolt_per_K": {"300 K": [-509, -313, -141, -44], "600 K": [-612, -414, -226, -84], "900 K": [-672, -474, -280, -115]}, "seebeck_coefficient_with_scattering_by_density_of_states_microvolt_per_K": {"300 K": [-448, -254, -90, -15], "600 K": [-544, -347, -162, -40], "900 K": [-602, -404, -214, -66]}, "seebeck_coefficient_by_axis_microvolt_per_K": {"a": {"300 K": [-510, -314, -142, -45], "600 K": [-614, -416, -228, -85], "900 K": [-674, -476, -283, -117]}, "c": {"300 K": [-506, -310, -136, -41], "600 K": [-605, -407, -219, -77], "900 K": [-662, -464, -271, -105]}}, "conductivity_over_relaxation_time_1e18_per_ohm_m_s": {"300 K": [0.067, 0.67, 6.6, 56], "600 K": [0.064, 0.64, 6.3, 55], "900 K": [0.06, 0.6, 5.9, 52]}, "conductivity_over_relaxation_time_by_axis_1e18_per_ohm_m_s": {"a": {"300 K": [0.08, 0.8, 7.9, 69], "600 K": [0.077, 0.77, 7.6, 67], "900 K": [0.073, 0.73, 7.2, 64]}, "c": {"300 K": [0.042, 0.42, 4.0, 31], "600 K": [0.038, 0.38, 3.7, 30], "900 K": [0.034, 0.34, 3.3, 28]}}, "fermi_level_above_the_conduction_band_bottom_eV": {"300 K": [-0.09, -0.02, 0.06, 0.26], "600 K": [-0.23, -0.11, 0.02, 0.25], "900 K": [-0.4, -0.22, -0.03, 0.23]}, "conductivity_mass_in_electron_masses": {"300 K": [0.42, 0.42, 0.43, 0.5], "600 K": [0.44, 0.44, 0.45, 0.52], "900 K": [0.47, 0.47, 0.48, 0.54]}, "seebeck_mass_in_electron_masses": {"300 K": [1.1, 1.1, 1.2, 1.5], "600 K": [1.3, 1.3, 1.3, 1.5], "900 K": [1.3, 1.3, 1.3, 1.4]}, "highest_power_factor_over_relaxation_time_1e10_W_per_m_K2_s": {"300 K": 14, "600 K": 41, "900 K": 71}, "doping_at_that_power_factor_per_cm3": {"300 K": 2e+20, "600 K": 5e+20, "900 K": 7e+20}, "seebeck_coefficient_at_that_power_factor_microvolt_per_K": {"300 K": -108, "600 K": -122, "900 K": -141}, "gap_of_these_bands_eV": 2.04}, "structure": {"cell": {"a": 5.749, "c": 20.505}, "sites": [["K", "3a", 0, 0, 0], ["K", "6c", 0, 0, 0.4105], ["Cu", "9d", 0.5, 0, 0.5], ["As", "6c", 0, 0, 0.2469]], "relaxed_in": "r²SCAN", "starting_structure": "a calculated one from the Materials Project"}, "ground_state": {"method": "r²SCAN", "program": "dft", "energy_above_hull_meV_per_atom": 0, "magnetic_order": "none"}, "notes_on_the_results": {"notes": ["The bands are r²SCAN's, corrected by a fit to HSE06's own levels at 47 k-points. Near the edges the fit misses a point that is left out of it by about 12 meV, on average.", "The bands have a gap of 2.04 eV, against a gap of 1.42 eV in r²SCAN with spin–orbit coupling.", "Within 0.3 eV of their bottom, the conduction bands have minima at the zone-boundary point k = (0, 0.5, 1) (3 valleys) and at the zone-boundary point k = (0, 0, 1.5) (one valley, 0.07 eV higher). Here k is in the reciprocal axes of the conventional cell. Near the valence band's top the fit misses one of HSE06's own levels by 41 meV. Valleys with a barrier of under 15 meV between them count as one."]}, "run_times": {"this_property": ["r²SCAN+SOC single point with band energies, 5 runs (8 atoms, 4×4×4 k-mesh): from 10 s (bands at 23 k-points) to 26 s (bands at 114 k-points) on 16 vCPUs (AMD EPYC), summing to 86 s.", "r²SCAN+SOC single point with band energies (8 atoms, 4×4×4 k-mesh, bands at 5 k-points): 18 s on 4 vCPUs (AMD EPYC).", "Gaussian-process model of a hybrid's correction to the bands, 4 runs: 1 to 2 s each on 4 vCPUs (Intel Xeon), summing to 6 s.", "HSE06+SOC single point with band energies, 3 runs (8 atoms, 25 k-points, light settings): from 87 s (bands at 12 k-points) to 1.7 min (bands at 18 k-points) on 16 vCPUs (AMD EPYC), summing to 4.6 min.", "BoltzTraP2, band interpolation and Boltzmann transport (8 atoms, 8 bands, 287 irreducible k-points): 4 s on 4 vCPUs (Intel Xeon).", "BoltzTraP2, band interpolation and search for valleys (8 atoms, 8 bands, 287 irreducible k-points): 2 s on 4 vCPUs (Intel Xeon).", "Together these used 99 vCPU-minutes."]}}